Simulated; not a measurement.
{"formula": "Na8Ga2O7", "space_group": "P2_1/c", "property": "point defect", "of": {"defect": "N on O's site", "site": ["O", "4e", 0.3971, 0.7021, 0.7175]}, "method": {"name": "r²SCAN supercell at one k-point, searched from several starting structures in PBEsol, corrected for its size, and set against HSE06's band edges", "program": "VASP 6.6.1, with our DFT code for the band edges and the permittivity, and pydefect 0.10.1 for the correction", "known_error": "Twenty-four acceptors' levels were 0.26 eV from measured ones on average, and mostly too deep; formation energies were 0.5 eV off for Schottky and Frenkel pairs, nearly all in halides, and a like calculation of neutral oxygen vacancies was 0.8 eV off."}, "notes": ["N₂ and O₂ are taken as no richer than at 1000 K and 1 bar, and all else is at 0 K.", "The remaining notes are on the crystal's structure and ground state.", "The gap in r²SCAN is typically 20 to 30% too narrow, by our tests."], "caution": "Some of these results are doubtful; see the notes after them.", "values": {"host_band_gap_eV": 3.98, "stable_charges": null, "transition_levels": [{"charges": "+2/+1", "above_valence_band_eV": null, "below_conduction_band_eV": null}, {"charges": "+1/0", "above_valence_band_eV": null, "below_conduction_band_eV": null}, {"charges": "0/-1", "above_valence_band_eV": 2.43, "below_conduction_band_eV": 1.55}], "formation_energy_with_fermi_level_at_valence_band_top_eV": {"+3": 0.67, "+2": 0.39, "+1": null, "0": 1.69, "-1": 4.12}, "formation_energy_with_fermi_level_in_mid_gap_eV": 1.69, "growth_for_these_energies": {"favours_the_defect": "most", "chemical_potentials_from_elements_at_0_K_eV": {"N": -1.03, "O": -4.18}, "in_equilibrium_with": ["N₂ gas at 1000 K and 1 bar", "elemental Na", "solid NaGa (structure by analogy)"]}, "unpaired_electrons": {"+2": 1, "+1": 0, "0": 1, "-1": 0}, "capture_of_a_carrier": {"charge_before": -1, "captures": "hole", "zero_phonon_line_eV": 2.43, "relaxation_energy_eV": 1.04, "mean_phonon_energy_meV": 47, "huang_rhys_factor": 22.3, "classical_barrier_to_nonradiative_capture_eV": 0.46, "emission_peak_if_radiative_eV": 1.39, "emission_width_at_300_K_eV": 0.61}}, "structure": {"cell": {"a": 8.611, "b": 10.914, "c": 9.969, "beta": 107.69}, "sites": [["Na", "4e", -0.0002, 0.2321, 0.1277], ["Na", "4e", 0.0687, 0.0281, 0.6434], ["Na", "4e", 0.1596, 0.5039, 0.4828], ["Na", "4e", 0.2132, 0.2502, 0.9294], ["Na", "4e", 0.2435, 0.5539, 0.7904], ["Na", "4e", 0.3824, 0.026, 0.5781], ["Na", "4e", 0.3946, 0.7402, 0.4679], ["Na", "4e", 0.4139, 0.0381, 0.8566], ["Ga", "4e", 0.1927, 0.7158, 0.154], ["Ga", "4e", 0.4068, 0.2026, 0.226], ["O", "4e", 0.0446, 0.6526, 0.6073], ["O", "4e", 0.1729, 0.616, 0.9976], ["O", "4e", 0.1784, 0.6184, 0.3013], ["O", "4e", 0.2503, 0.1757, 0.6834], ["O", "4e", 0.3979, 0.1115, 0.379], ["O", "4e", 0.394, 0.1106, 0.0675], ["O", "4e", 0.3971, 0.7021, 0.7175]], "relaxed_in": "r²SCAN", "starting_structure": "a measured one from the Crystallography Open Database"}, "ground_state": {"method": "r²SCAN", "program": "our DFT code", "energy_above_hull_meV_per_atom": 0, "magnetic_order": "none"}, "notes_on_the_results": {"notes": ["Charges from +3 to −1 were calculated, in a supercell of 68 atoms whose images lie 8.6 Å apart. There, at one mean-value k-point, away from Γ, VASP relaxed 18 defect structures with PBEsol, and then, with r²SCAN, the best at each charge that the defect held. A relaxation stops, often at its first step in the second functional, once it is predicted to gain under 4 meV more in the first or 8 meV in the second, and that gain is counted. One that runs out of steps may have up to 50 meV left. The size correction (after Kumagai and Oba) uses a static permittivity of 7.4 to 9.9 by axis. Of three sites it is on the one that is lowest at a charge of −1, by 0.39 and 0.65 eV in PBEsol. Its other charges were started only there, and on another site its levels may differ. Of the seven sites that O has, only three were calculated.", "Aligned by the mean electrostatic potential, HSE06's valence-band top lies 0.76 eV below r²SCAN's, and its conduction-band bottom 0.22 eV above r²SCAN's, whose gap is 3.00 eV with the supercell's settings. Unless it is said below, a deep level stays put while those edges move, so its depth changes by that edge's shift.", "At a charge of −1, it has 2 Ga at 1.90 Å and 4 Na at 2.34 to 2.58 Å, where O had 2 Ga at 1.91 Å and 4 Na at 2.34 to 2.67 Å. At a charge of 0, with one unpaired electron and 78% of the atoms' spin on one N, it has 2 Ga at 1.94 Å and 4 Na at 2.39 to 2.83 Å, where O had 2 Ga at 1.91 Å and 4 Na at 2.34 to 2.67 Å. At a charge of +2, with one unpaired electron and 91% of the atoms' spin on one N and one O, it has 1 O at 1.37 Å, 2 Ga at 2.03 to 2.09 Å and 1 Na at 2.60 Å, where O had 2 Ga at 1.91 Å and 4 Na at 2.34 to 2.67 Å (of which 3 Na are now 2.72 to 3.81 Å away), and lies 0.9 Å off the site, and one Ga atom has moved 1.2 Å off its site.", "At a charge of +1 it or the atoms near it can rearrange, but the best such structure that was found misses being stable by 0.12 eV where it comes nearest: it has 1 O at 1.65 Å, 2 Ga at 1.86 to 1.98 Å and 2 Na at 2.25 to 2.44 Å, where O had 2 Ga at 1.91 Å and 4 Na at 2.34 to 2.67 Å (of which 2 Na are now 3.17 to 3.64 Å away), and lies 0.8 Å off the site.", "At a charge of −1 the defect can capture a hole from the valence-band top, which frees 2.43 eV. The atoms then move, by 2.4 amu^½ Å in mass-weighted distance, and give 1.04 eV to phonons, so the emission peaks at 1.39 eV. Of that relaxation, 0.48 eV is the correction for the cell's size, mostly for the ions' polarisation beyond it. The motion and its forces are only those within the cell. By the forces that set off that motion, the phonons' mean energy is 47 meV, and so the Huang–Rhys factor is 22. That makes the band 0.52 eV wide at half its height in the cold, and 0.61 eV at 300 K. The two states' parabolas cross 0.46 eV up, which is the classical barrier to capture without light. Any error in HSE06's gap passes into these energies. Stiff modes rule the phonons' mean energy, so the Huang–Rhys factor is a lower bound. The hole is taken from its band's edge, though by this method it first traps itself in this crystal, by 0.78 eV, which would lower the zero-phonon line by as much. In our tests in GaN, this method's emission peaks were 0.15 to 0.9 eV too low.", "The closed shell at a charge of +1 came out unstable beside a stable open one, from whose structure it wasn't started. So a lower form or spin of it may have been missed, and its energy and levels aren't settled.", "These numbers aren't settled, and are only for information. The charges that came out stable are +2, 0 and −1. With the Fermi level at the valence-band top, the formation energy came out at 1.16 eV at a charge of +1. Counted from the valence-band top, the runs put the level (+2/0) at 0.65 eV.", "The size correction reaches 2.3 eV, so the energy at a charge of +3 is less sure. Only the nearest neighbours are listed, so longer bonds may be left out. HSE06 often makes so wide a gap too narrow, by a few tenths of an eV or, in the widest, by over 2 eV, so levels may lie further from one edge or both than is given, and one just inside the true gap may be missed. The edges' error also passes into the formation energies of charged states, and of those with a shallow or localised carrier."]}, "run_times": {"this_property": ["Our DFT code, r²SCAN single point (68 atoms, 12 k-points): 8 s on 16 vCPUs (AMD EPYC).", "Our DFT code, HSE06 single point with band energies (68 atoms, 12 k-points, bands at 1 k-point): 4.1 min on 32 vCPUs (AMD EPYC).", "Our DFT code, r²SCAN single point with band energies (68 atoms, 24 k-points, bands at 4 k-points): 17 s on 16 vCPUs (AMD EPYC).", "Our DFT code, r²SCAN DFPT Γ-point phonons, permittivity and Born charges with their ground state (68 atoms, 12 k-points, further k-points of its own for the field's response): 6.3 min on 16 vCPUs (AMD EPYC).", "pydefect, finite-size charge corrections, 20 runs: 1 to 3 s each on 4 vCPUs (AMD EPYC), summing to 38 s.", "Its runs, timed or not, include those on the perfect crystal, and any on an element, but not those behind its hull of competing phases."]}}